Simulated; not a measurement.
{"formula": "K5BiO5", "space_group": "C2", "property": "spin–orbit splittings at the band edges", "method": {"name": "r²SCAN with spin–orbit coupling", "program": "dft", "known_error": "In our tests on 11 semiconductors with no atom heavier than tellurium, r²SCAN's split-off energies were typically 5% under the measured ones (in Carrier and Wei, arXiv:cond-mat/0403409), while its gaps are usually too narrow, and its spin splittings have had only one test against measurement (Sakano et al., arXiv:1205.3005)."}, "notes": ["The bands, and so the gap, were made self-consistent with spin–orbit coupling, with no atom moved.", "Coordinates of k are in the reciprocal axes of the conventional cell.", "The remaining notes are on the crystal's structure and ground state.", "The gap in r²SCAN is typically 20 to 30% too narrow, by our tests."], "caution": "Some of these results are doubtful; see the notes after them.", "structure": {"cell": {"a": 11.813, "b": 5.454, "c": 7.198, "beta": 110.29}, "sites": [["K", "2a", 0, 0, 0], ["K", "4c", 0.1676, 0.5079, 0.3404], ["K", "4c", 0.195, 0.5141, 0.8088], ["Bi", "2b", 0, 0.0523, 0.5], ["O", "2b", 0, 0.4271, 0.5], ["O", "4c", 0.1301, 0.9933, 0.3653], ["O", "4c", 0.1391, 1.0018, 0.7824]], "relaxed_in": "r²SCAN", "starting_structure": "a calculated one from the Open Quantum Materials Database"}, "values": {"r²SCAN_gap_without_the_coupling_eV": 1.45, "r²SCAN_gap_with_the_coupling_eV": 1.47, "valence_top_at": "near k = (0.72, 0, −0.47)", "conduction_bottom_at": "Γ", "valence_spin_splitting_meV": 2, "conduction_spin_splitting_meV": 0, "conduction_spin_splitting_coefficient_α_eV_Å": 0.06}, "ground_state": {"method": "r²SCAN", "program": "dft", "energy_above_hull_meV_per_atom": 41, "magnetic_order": "none"}, "notes_on_the_results": {"notes": ["r²SCAN's gap with the coupling, 1.47 eV, is well under HSE06's with spin–orbit coupling, 2.51, which can make the spin splittings many times too large.", "Without the coupling, neither edge is a threefold level that lies clear of the other bands, so no split-off energy is given.", "Spins at the valence edge: the band's two branches lie 1.7 meV apart. The edge lies 0.151 Å⁻¹ from the zone-boundary point k = (1, 0, −0.5), where time reversal makes them meet, and 1.8 meV higher than the band there. That is more than the splitting, so the edge has been moved by something else, and no linear coefficient describes it.", "Spins at the conduction edge: the band's two branches lie within 1 meV of each other. Near Γ they part by 2αk, with a linear coefficient α of 0.06 eV Å roughly along [1 0 3], under 0.05 along [3 0 −2], and next to nothing at right angles to both. The spins circle round the point at right angles to k, in Rashba's pattern. Their component along any one axis makes up at most 64% of their squared length, with each direction of k weighted by its splitting squared. Rashba's pattern makes up 98% of the spins' squared length, with the same weights.", "The remaining notes are on the crystal's structure and ground state.", "The crystal lies 41 meV per atom above another structure of this formula, one built by analogy with a form of Na₅NbO₅, in space group C2/c."]}, "run_times": {"this_property": ["r²SCAN+SOC single point with band energies (11 atoms, 50 k-points, with a search for the band edges over many further k-points): 34 s on 16 vCPUs (Intel Xeon)."]}}